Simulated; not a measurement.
{"material": "amorphous Be₀.₅Zr₀.₅O₁.₀₉N₀.₂₇ on monolayer WS₂", "family": "amorphous insulators on monolayer channels", "design": {"channel": "WS2", "host": "Zr", "guest": "Be", "share": 0.5, "nitrogen": 0.2}, "what": "one cell of amorphous Be₀.₅Zr₀.₅O₁.₀₉N₀.₂₇", "formula": "Be25Zr25N14O54", "method": "Quenched from the melt with the learned potential PET-MAD, which also gave the vibrations, and relaxed with its cell in r²SCAN (our DFT code). The gap with vibrations is from one snapshot, so its difference from the gap at rest is noisy. A gap is at Γ. It passes over one filled level for every 20 anions, and up to as many empty ones that are spread over fewer than ten atoms. The optical permittivity is from r²SCAN in VASP.", "check_against_measurements": {"summary": "This method failed its check, against 20 barriers for holes by photoemission on MoS₂ and WS₂ of one or more layers. A change of insulator was 1.31 eV off (root mean square), where 0.5 was allowed and predicting no change gives 1.28. The values were 1.0 eV off, and the worst, one each of TiO₂ and ZnO, 2.5 eV. Three changes of channel on silica were 0.95 eV off, against 0.57. Six conduction edges by internal photoemission were from 0.4 eV too low to 1.4 eV too high. These figures are from before hydrogen was tethered to the anions in the melt. The channel's gap, which the barrier for electrons subtracts, is unchecked, as are the density, the permittivity and the bonds.", "properties": {}}, "caveats": ["By our own rule, a cell is partly crystallised if its cations' strongest Bragg peak is over half a perfect crystal's. Glassy ones have 0.15 to 0.4 of it, and some lie between.", "The hybrid's gaps of these glasses can miss those of real films by about 2 eV either way. Silica's is 9.9 eV against a measured 8.9 (Afanas'ev and Stesmans, 2000)."], "quench_ps": 14.7, "partly_crystallised": false, "density_g_cm3": 4.5, "optical_permittivity_zz": 4.511, "gap_ev": {"r2scan": 3.4, "hse06": 4.309, "dielectric_dependent_pbe0": 4.826, "dielectric_dependent_pbe0_with_vibrations": 4.558}, "cations": {"Be": {"anions_around": 3.48, "median_bond_angstrom": 1.618}, "Zr": {"anions_around": 6.56, "median_bond_angstrom": 2.162}}, "largest_force_left_ev_angstrom": 0.021, "structure_from_learned_potential": {"lattice_angstrom": [[10.965, 0.0, 0.0], [0.0, 10.965, 0.0], [0.0, 0.0, 10.965]], "sites_fractional": [["O", 0.3477, 0.9368, 0.2197], ["Zr", 0.4097, 0.7888, 0.8557], ["O", 0.1118, 0.5858, 0.6877], ["O", 0.6704, 0.3968, 0.9977], ["O", 0.5782, 0.3639, 0.7267], ["N", 0.1454, 0.3247, 0.1194], ["Be", 0.7156, 0.3512, 0.7361], ["Be", 0.8402, 0.9718, 0.4497], ["Zr", 0.3018, 0.3085, 0.9865], ["O", 0.8392, 0.4221, 0.1609], ["O", 0.3012, 0.4648, 0.7115], ["Zr", 0.7222, 0.973, 0.9527], ["Be", 0.2486, 0.9927, 0.3041], ["O", 0.8374, 0.2377, 0.4782], ["Be", 0.6519, 0.7317, 0.7896], ["Be", 0.5192, 0.2374, 0.757], ["Be", 0.8169, 0.0734, 0.6882], ["Be", 0.0864, 0.7281, 0.708], ["Be", 0.2209, 0.7494, 0.4952], ["O", 0.6673, 0.6401, 0.0649], ["O", 0.9254, 0.2017, 0.1901], ["O", 0.3154, 0.664, 0.5637], ["Be", 0.0725, 0.3857, 0.9961], ["O", 0.601, 0.8282, 0.9051], ["Be", 0.1994, 0.54, 0.7987], ["O", 0.3392, 0.9573, 0.9128], ["Zr", 0.4113, 0.0055, 0.5196], ["Be", 0.6743, 0.7212, 0.2023], ["Zr", 0.7817, 0.3418, 0.3398], ["O", 0.1529, 0.0691, 0.2299], ["N", 0.1064, 0.8154, 0.5821], ["O", 0.6114, 0.8548, 0.1556], ["Zr", 0.0008, 0.498, 0.5228], ["O", 0.4685, 0.306, 0.1148], ["Zr", 0.6263, 0.0304, 0.2362], ["Be", 0.55, 0.4738, 0.4186], ["O", 0.9337, 0.6229, 0.0559], ["O", 0.559, 0.6589, 0.2644], ["N", 0.5191, 0.6547, 0.7645], ["Zr", 0.7574, 0.6605, 0.4704], ["Zr", 0.2603, 0.6148, 0.0416], ["Zr", 0.6526, 0.1703, 0.5373], ["N", 0.5259, 0.1036, 0.3892], ["O", 0.6773, 0.7774, 0.6399], ["O", 0.6065, 0.4378, 0.2709], ["N", 0.6268, 0.1061, 0.0461], ["N", 0.4174, 0.8948, 0.678], ["O", 0.6807, 0.2173, 0.2349], ["O", 0.5883, 0.5899, 0.4987], ["Be", 0.1183, 0.7162, 0.2916], ["Zr", 0.9688, 0.0153, 0.2423], ["O", 0.2937, 0.26, 0.2979], ["O", 0.7728, 0.6673, 0.841], ["O", 0.3537, 0.5429, 0.1958], ["O", 0.0287, 0.3933, 0.3236], ["O", 0.7978, 0.7017, 0.2757], ["N", 0.7508, 0.0163, 0.5587], ["Zr", 0.4843, 0.7351, 0.5849], ["Zr", 0.4854, 0.2804, 0.3067], ["Be", 0.9139, 0.7791, 0.3238], ["Zr", 0.7972, 0.5299, 0.971], ["O", 0.1707, 0.4705, 0.9312], ["Zr", 0.3282, 0.0902, 0.7793], ["N", 0.9483, 0.3415, 0.927], ["O", 0.8014, 0.4581, 0.777], ["Be", 0.0261, 0.3049, 0.207], ["O", 0.1963, 0.2137, 0.8591], ["O", 0.1421, 0.0048, 0.7609], ["O", 0.412, 0.4295, 0.3961], ["O", 0.1831, 0.4762, 0.4867], ["O", 0.2473, 0.7378, 0.3507], ["O", 0.8481, 0.122, 0.9424], ["O", 0.8701, 0.8266, 0.4577], ["Zr", 0.1103, 0.0051, 0.5705], ["O", 0.7725, 0.9663, 0.7757], ["Be", 0.8192, 0.5948, 0.7321], ["Be", 0.2199, 0.2004, 0.1871], ["Be", 0.898, 0.2413, 0.6108], ["Zr", 0.021, 0.1441, 0.865], ["N", 0.8333, 0.5013, 0.4164], ["O", 0.843, 0.9018, 0.0635], ["Be", 0.5719, 0.7664, 0.0384], ["Zr", 0.4093, 0.761, 0.2573], ["O", 0.2462, 0.9725, 0.4376], ["Be", 0.9938, 0.7643, 0.5029], ["O", 0.0462, 0.7831, 0.8364], ["Be", 0.5174, 0.2046, 0.0138], ["O", 0.788, 0.9943, 0.3062], ["N", 0.426, 0.7226, 0.0519], ["O", 0.5036, 0.1394, 0.6547], ["Be", 0.2425, 0.5439, 0.601], ["Zr", 0.5318, 0.5137, 0.1231], ["O", 0.4075, 0.477, 0.9703], ["Be", 0.093, 0.9121, 0.8498], ["O", 0.9709, 0.3591, 0.6535], ["N", 0.0186, 0.8317, 0.2271], ["Zr", 0.4565, 0.488, 0.7928], ["O", 0.96, 0.1169, 0.6782], ["O", 0.2784, 0.6585, 0.8525], ["Zr", 0.2378, 0.9719, 0.0649], ["O", 0.1307, 0.5873, 0.2011], ["Zr", 0.7847, 0.2497, 0.0603], ["O", 0.8807, 0.6272, 0.6135], ["O", 0.1855, 0.7842, 0.0565], ["O", 0.3037, 0.1451, 0.0792], ["Be", 0.927, 0.3835, 0.7868], ["N", 0.0665, 0.9899, 0.9789], ["Zr", 0.9443, 0.5592, 0.2444], ["Be", 0.7265, 0.9076, 0.6524], ["O", 0.7625, 0.2245, 0.6985], ["O", 0.9852, 0.026, 0.4271], ["O", 0.2703, 0.1115, 0.6055], ["Zr", 0.9933, 0.8012, 0.0329], ["O", 0.4748, 0.8427, 0.4273], ["N", 0.0139, 0.66, 0.3968], ["N", 0.4421, 0.22, 0.8782], ["O", 0.618, 0.3362, 0.4544], ["Zr", 0.2353, 0.4393, 0.3119]]}, "structure_after_r2scan": {"lattice_angstrom": [[10.986, 0.151, 0.03], [0.151, 10.961, -0.147], [0.03, -0.147, 10.932]], "sites_fractional": [["O", 0.3398, 0.9282, 0.2223], ["Zr", 0.4111, 0.784, 0.868], ["O", 0.1111, 0.5853, 0.691], ["O", 0.6729, 0.3992, 0.9976], ["O", 0.5712, 0.3629, 0.7357], ["N", 0.1416, 0.3218, 0.1133], ["Be", 0.7091, 0.353, 0.738], ["Be", 0.8422, 0.9734, 0.4507], ["Zr", 0.3004, 0.3038, 0.9866], ["O", 0.8407, 0.4224, 0.1598], ["O", 0.2969, 0.4567, 0.7084], ["Zr", 0.7265, 0.9719, 0.9496], ["Be", 0.2431, 0.991, 0.307], ["O", 0.8362, 0.2368, 0.475], ["Be", 0.6533, 0.7339, 0.7905], ["Be", 0.5133, 0.2367, 0.7576], ["Be", 0.8135, 0.0782, 0.6875], ["Be", 0.0856, 0.7279, 0.7096], ["Be", 0.2209, 0.7442, 0.5008], ["O", 0.6719, 0.6398, 0.0644], ["O", 0.9228, 0.2056, 0.1939], ["O", 0.317, 0.6626, 0.5724], ["Be", 0.0714, 0.3861, 0.9917], ["O", 0.6025, 0.8295, 0.9072], ["Be", 0.1973, 0.5343, 0.7987], ["O", 0.3339, 0.9526, 0.9142], ["Zr", 0.41, 0.0091, 0.5169], ["Be", 0.6776, 0.7213, 0.2015], ["Zr", 0.7823, 0.3421, 0.3389], ["O", 0.1524, 0.0744, 0.2348], ["N", 0.1048, 0.8119, 0.5841], ["O", 0.6154, 0.8544, 0.1568], ["Zr", 0.9998, 0.4957, 0.5203], ["O", 0.4697, 0.3036, 0.1134], ["Zr", 0.6316, 0.0302, 0.2339], ["Be", 0.5517, 0.4772, 0.4162], ["O", 0.9358, 0.6223, 0.0538], ["O", 0.5637, 0.6609, 0.2639], ["N", 0.5226, 0.6566, 0.7641], ["Zr", 0.7563, 0.6638, 0.4683], ["Zr", 0.2613, 0.6099, 0.042], ["Zr", 0.6507, 0.1728, 0.5332], ["N", 0.5249, 0.1057, 0.3842], ["O", 0.6751, 0.781, 0.6412], ["O", 0.6055, 0.4393, 0.269], ["N", 0.6284, 0.1038, 0.0447], ["N", 0.4154, 0.9038, 0.6778], ["O", 0.6801, 0.2183, 0.2338], ["O", 0.5899, 0.5936, 0.4965], ["Be", 0.1183, 0.7136, 0.2938], ["Zr", 0.9693, 0.017, 0.2436], ["O", 0.2938, 0.2682, 0.2959], ["O", 0.7759, 0.669, 0.8411], ["O", 0.3585, 0.5502, 0.1958], ["O", 0.0331, 0.3953, 0.3227], ["O", 0.8001, 0.7035, 0.2752], ["N", 0.748, 0.0184, 0.558], ["Zr", 0.4829, 0.739, 0.5886], ["Zr", 0.4856, 0.2836, 0.3036], ["Be", 0.916, 0.7789, 0.3258], ["Zr", 0.8034, 0.5266, 0.9666], ["O", 0.1694, 0.471, 0.9313], ["Zr", 0.3305, 0.0807, 0.7781], ["N", 0.9459, 0.3483, 0.9213], ["O", 0.7976, 0.4587, 0.7705], ["Be", 0.0259, 0.305, 0.2057], ["O", 0.194, 0.2118, 0.8607], ["O", 0.1387, 0.0019, 0.7635], ["O", 0.4129, 0.437, 0.3955], ["O", 0.1832, 0.4805, 0.4869], ["O", 0.2471, 0.7284, 0.357], ["O", 0.8497, 0.1237, 0.9425], ["O", 0.8691, 0.8281, 0.4601], ["Zr", 0.1088, 0.0026, 0.5732], ["O", 0.7716, 0.9704, 0.7723], ["Be", 0.8175, 0.5947, 0.7291], ["Be", 0.2207, 0.2022, 0.1887], ["Be", 0.896, 0.2404, 0.6071], ["Zr", 0.0223, 0.1425, 0.8658], ["N", 0.8339, 0.502, 0.4139], ["O", 0.8467, 0.9057, 0.0655], ["Be", 0.5782, 0.7665, 0.0394], ["Zr", 0.4078, 0.7555, 0.2614], ["O", 0.244, 0.9694, 0.4396], ["Be", 0.9925, 0.7636, 0.5041], ["O", 0.0492, 0.7837, 0.8395], ["Be", 0.5155, 0.1988, 0.0134], ["O", 0.7916, 0.9964, 0.3075], ["N", 0.4327, 0.7195, 0.0505], ["O", 0.5021, 0.1439, 0.6477], ["Be", 0.2412, 0.5432, 0.604], ["Zr", 0.5377, 0.5149, 0.1188], ["O", 0.4082, 0.4712, 0.97], ["Be", 0.096, 0.9116, 0.8551], ["O", 0.9703, 0.3578, 0.646], ["N", 0.0213, 0.832, 0.229], ["Zr", 0.4478, 0.4957, 0.791], ["O", 0.9578, 0.1175, 0.678], ["O", 0.2876, 0.648, 0.8516], ["Zr", 0.2368, 0.9724, 0.0689], ["O", 0.1327, 0.5868, 0.1979], ["Zr", 0.7811, 0.2506, 0.0615], ["O", 0.88, 0.6278, 0.6116], ["O", 0.1891, 0.7812, 0.0537], ["O", 0.3058, 0.1432, 0.0823], ["Be", 0.9243, 0.3825, 0.7792], ["N", 0.0667, 0.9905, 0.9849], ["Zr", 0.945, 0.5579, 0.2412], ["Be", 0.7237, 0.9109, 0.6505], ["O", 0.761, 0.2276, 0.6965], ["O", 0.9848, 0.0243, 0.4299], ["O", 0.2662, 0.1113, 0.6088], ["Zr", 0.9956, 0.7999, 0.0344], ["O", 0.4727, 0.841, 0.4287], ["N", 0.0121, 0.6602, 0.394], ["N", 0.441, 0.2074, 0.8791], ["O", 0.6175, 0.3402, 0.4537], ["Zr", 0.2389, 0.4484, 0.3131]]}, "run_times": ["r²SCAN and HSE06 on the channel in our DFT code, 2 runs (3 to 12 atoms): 22 to 28 s each on 16 vCPUs (AMD EPYC, Intel Xeon).", "melt, quench and vibrations of the glass with PET-MAD, 6 runs (118 atoms): 1,727 to 2,788 s each on 4 vCPUs (AMD EPYC).", "r²SCAN relaxation of the glass in our DFT code, 6 runs (118 atoms): 115 to 285 s each on 16 vCPUs (AMD EPYC, Intel Xeon).", "levels of the glass in our DFT code, once with HSE06 and twice with dielectric-dependent PBE0, 6 runs (118 atoms): 166 to 316 s each on 16 vCPUs (AMD EPYC, Intel Xeon).", "melt and quench of the film with PET-MAD, 16 runs (144 atoms): 1,504 to 3,617 s each on 4 vCPUs (AMD EPYC, Intel Xeon).", "relaxation of the sheet on the film with PET-MAD and D3, 16 runs (180 atoms): 311 to 709 s each on 4 vCPUs (AMD EPYC, Intel Xeon).", "r²SCAN+rVV10 relaxation of the stack in our DFT code, 16 runs (180 atoms): 58 to 144 s each on 16 vCPUs (AMD EPYC, Intel Xeon)."]}